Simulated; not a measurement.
{"formula": "RbHo(SO4)2", "space_group": "P-3", "property": "band gap", "method": {"name": "HSE06, without phonons or spin–orbit coupling", "program": "our DFT code"}, "notes": ["Real 4f levels can lie within the gap, and absorb light below it.", "Coordinates of k are in the reciprocal axes of the conventional cell.", "The remaining notes are on the crystal's structure and ground state.", "Ho is calculated as trivalent, with its 4f electrons held in the core, so their moment and levels are left out. Its PAW file is pslibrary's, regenerated with an added f projector that was set by agreement with VASP."], "caution": "The crystal's structure or ground state is in some doubt; see the notes after the results.", "structure": {"cell": {"a": 5.233, "c": 8.292}, "sites": [["Rb", "1a", 0, 0, 0], ["Ho", "1b", 0, 0, 0.5], ["S", "2d", "1/3", "2/3", 0.2719], ["O", "2d", "1/3", "2/3", 0.0974], ["O", "6g", 0.1052, 0.3748, 0.3357]], "relaxed_in": "r²SCAN", "starting_structure": "a calculated one from the Alexandria database"}, "values": {"band_gap_eV": 7.64, "gap_type": "direct", "valence_top_at": "Γ", "conduction_bottom_at": "Γ", "least_direct_gap_eV": 7.64}, "ground_state": {"method": "r²SCAN", "program": "our DFT code", "energy_above_hull_meV_per_atom": 19, "band_gap_eV": 6.51, "magnetic_order_without_4f_moments": "none"}, "notes_on_the_results": {"notes": ["The valence bands are as high at a point near k = (0.13, −0.06, 0.24), to within 0.01 eV.", "The remaining notes are on the crystal's structure and ground state.", "The crystal lies 19 meV per atom above another structure of this formula, one built by analogy with a form of RbLuS₂O₈, in space group P2/c."], "on_the_method": {"known_error": "In our tests on 19 crystals other than halides to which it gave over 6 eV, HSE06 missed the measured gap, mostly an edge of absorption, by 0.65 eV on average, and was usually too narrow."}}, "run_times": {"this_property": ["Our DFT code, HSE06 single point with band energies (12 atoms, 24 k-points, bands at 1 k-point): 18 s on 16 vCPUs (Intel Xeon)."]}}